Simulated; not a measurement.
{"formula": "Ta3Nb2Fe2", "space_group": "I4/mmm", "property": "orbital make-up of the electronic states", "method": {"name": "r²SCAN, with Löwdin's projections of the states", "program": "our DFT code", "known_error": "In our tests on 61 crystals, our DFT code and VASP agreed within 0.05 eV on a centre and 1 point on a share nine times in ten, but another choice of orbitals often changes a share by 10 to 60% of itself, and typically moves a centre by 0.1 eV, or by 0.3 for an early metal's d and 0.7 for a metal's p."}, "notes": ["Our DFT code projects the states on free atoms' orbitals, made orthogonal by Löwdin's method, and our own script averages over energy, so counts and shares are approximate.", "A shell's centre is the mean energy of the middle 80% of its filled states, over all its element's atoms, and its marks are the means around their 10% and 90% points. Its count includes its share of the bonds, so a formally empty shell has one too.", "Energies are from the Fermi level, and states are counted down to −12 eV, or −17 for Ta 5d and Nb 4d. A shell may have gaps between its marks, so its centre is a mean and needn't be a level. Weight in a distant band can pull a mark far out, and the centre too.", "Densities of states are of both spins, and are converged to about 5%, except beside narrow peaks and in dips. Those at the Fermi level are averaged over about 0.1 eV, so beside a steep edge they take in its tail.", "The rest of the states lies in shells that aren't named, such as most elements' outer s, or in no orbital, as between the atoms. Most metals' empty p shells aren't projected on, so their neighbours' counts and shares take in part of that weight.", "These states are calculated without spin–orbit coupling, which would split Ta 5d.", "The remaining notes are on the crystal's structure and ground state.", "r²SCAN puts the magnetic metals Cr, Fe and Co too low in energy beside many of their compounds, so one that has been made can seem unstable, most of all where that element is among its competing phases.", "r²SCAN can give a metal moments that are too large, or that the real one lacks, and can choose the wrong order."], "values": {"filled_shells": {"Ta 5d": {"electrons_per_atom": 4.0, "centre_eV": -2.42, "lower_mark_eV": -4.4, "upper_mark_eV": -0.7}, "Nb 4d": {"electrons_per_atom": 4.4, "centre_eV": -1.9, "lower_mark_eV": -3.8, "upper_mark_eV": -0.5}, "Fe 3d": {"electrons_per_atom": 6.8, "centre_eV": -2.18, "lower_mark_eV": -3.9, "upper_mark_eV": -0.8}}, "states_at_the_fermi_level_per_eV_per_atom": 0.67, "mean_states_per_eV_per_atom_in_ranges_from_the_fermi_level": {"−1.5 to 0 eV": 1.14, "−0.3 to 0 eV": 0.71, "0 to 0.3 eV": 0.84, "0 to 1.5 eV": 0.73}, "shares_at_the_fermi_level_percent": {"Ta 5d": 38, "Nb 4d": 26, "Fe 3d": 21, "the rest": 15}, "states_at_the_fermi_level_per_eV_per_atom_of_its_element": {"Ta 5d": 0.59, "Nb 4d": 0.61, "Fe 3d": 0.5}}, "structure": {"cell": {"a": 3.172, "c": 22.163}, "sites": [["Ta", "2a", 0, 0, 0], ["Ta", "4e", 0, 0, 0.1343], ["Nb", "4e", 0, 0, 0.2869], ["Fe", "4e", 0, 0, 0.434]], "relaxed_in": "r²SCAN", "starting_structure": "a calculated one from the Alexandria database"}, "ground_state": {"method": "r²SCAN", "program": "our DFT code", "energy_above_hull_meV_per_atom": 50, "magnetic_order": "antiferromagnetic"}, "notes_on_the_results": {"notes": ["Within 1.5 eV of the Fermi level the density of states, per eV and atom and averaged over about 0.1 eV, is highest (1.59) at the lower end of that range. Within 1.5 eV of the Fermi level it is lowest (0.52) at +1.05 eV."]}, "run_times": {"this_property": ["Our DFT code, r²SCAN single point with density of states (7 atoms, 11×11×11 k-mesh, 21×21×21 k-mesh for the density of states, spin-polarised): 2.1 min on 16 vCPUs (AMD EPYC)."]}}